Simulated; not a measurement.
{"formula": "Y2Cu3Al9", "space_group": "C2/c", "property": "electric field gradients and quadrupole couplings", "method": {"name": "r²SCAN", "program": "dft", "known_error": "In our tests on 74 crystals, 83 quadrupole couplings of various elements lay typically 10% from the measured ones, and within 25% four times in five, though small ones can be far off."}, "notes": ["The gradients are for atoms at rest. Vzz is the tensor's principal value of largest size. A coupling is the size of eQVzz/h, for the isotope's tabulated quadrupole moment Q (Stone, IAEA, INDC(NDS)-0833, 2021). A site's number counts its element's sites in the structure's order."], "caution": "Some of these results are doubtful; see the notes after them.", "structure": {"cell": {"a": 13.032, "b": 7.475, "c": 10.602, "beta": 115.2}, "sites": [["Y", "8f", 0.169, 0.0835, 0.2497], ["Cu", "4c", 0.25, 0.25, 0], ["Cu", "8f", 0.0857, 0.2433, 0.5016], ["Al", "4e", 0, 0.3721, 0.25], ["Al", "8f", 0.0609, 0.0828, 0.9315], ["Al", "8f", 0.0999, 0.4157, 0.0505], ["Al", "8f", 0.1024, 0.3144, 0.748], ["Al", "8f", 0.2263, 0.4171, 0.4331]], "relaxed_in": "r²SCAN", "starting_structure": "a calculated one from the Alexandria database"}, "values": {"sites": {"Y": {"Vzz_1e21_V_per_m2": -1.99, "asymmetry": 0.27}, "Cu1": {"Vzz_1e21_V_per_m2": -1.13, "asymmetry": 0.5, "Vzz_axis": "at 58° to its shortest bond (to Al)", "isotope": "63Cu", "quadrupole_coupling_size_MHz": 5.99, "highest_NQR_line_MHz": 3.12}, "Cu2": {"Vzz_1e21_V_per_m2": -0.64, "asymmetry": 0.2, "Vzz_axis": "at 76° to its shortest bond (to Al)", "isotope": "63Cu", "quadrupole_coupling_size_MHz": 3.41, "highest_NQR_line_MHz": 1.71}, "Al1": {"Vzz_1e21_V_per_m2": 1.0, "asymmetry": 0.36, "isotope": "27Al", "quadrupole_coupling_size_MHz": 3.55, "highest_NQR_line_MHz": 1.04}, "Al2": {"Vzz_1e21_V_per_m2": 0.38, "asymmetry": 0.64, "isotope": "27Al", "quadrupole_coupling_size_MHz": 1.35, "highest_NQR_line_MHz": 0.379}, "Al3": {"Vzz_1e21_V_per_m2": 2.6, "asymmetry": 0.07, "isotope": "27Al", "quadrupole_coupling_size_MHz": 9.21, "highest_NQR_line_MHz": 2.76}, "Al4": {"Vzz_1e21_V_per_m2": 0.67, "asymmetry": 0.98, "isotope": "27Al", "quadrupole_coupling_size_MHz": 2.38, "highest_NQR_line_MHz": 0.631}, "Al5": {"Vzz_1e21_V_per_m2": 0.62, "asymmetry": 0.55, "isotope": "27Al", "quadrupole_coupling_size_MHz": 2.2, "highest_NQR_line_MHz": 0.626}}}, "ground_state": {"method": "r²SCAN", "program": "dft", "energy_above_hull_meV_per_atom": 90, "magnetic_order": "none"}, "notes_on_the_results": {"notes": ["At Cu1, a coarser mesh of k-points changes the gradient by 6%.", "At Cu2, a coarser mesh of k-points changes the gradient by 8%.", "By Löwdin's projections, Cu1's d orbitals hold 9.68 electrons, and dxy + dx²−y² − (dxz + dyz)/2 − dz² is −0.03, with z along the axis of Vzz; Cu2's d orbitals hold 9.68 electrons, and dxy + dx²−y² − (dxz + dyz)/2 − dz² is −0.02, with z along the axis of Vzz. These counts move charge from anions to cations, so they compare only between sites with like neighbours, and to about 0.03 electron. A positive imbalance makes Vzz more positive, but uneven p orbitals, which aren't counted, often outweigh it.", "At Y, Al1, Al2, Al3, Al4 and Al5, a coarser mesh of k-points may change the gradient by up to a quarter, or by 0.04 × 10²¹ V/m² where it is small.", "Where the asymmetry is near 1, Vzz's sign and axis say little."]}, "run_times": {"this_property": ["r²SCAN single point with electric field gradients, 2 runs (28 atoms): 18 s (144 k-points) and 44 s (240 k-points) on 16 vCPUs (Intel Xeon).", "r²SCAN single point (28 atoms, 200 k-points): 52 s on 16 vCPUs (Intel Xeon).", "Together these used 30 vCPU-minutes."]}}